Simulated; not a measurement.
{"formula": "C18H48Ge5", "space_group": "R3", "property": "refractive index and optical absorption", "method": {"name": "r²SCAN+rVV10 by independent particles, moved to HSE06's gap, without excitons, local fields, phonons or spin–orbit coupling", "program": "dft", "known_error": "In our tests on three crystals of molecules or rare-gas atoms the refractive index was 6 to 9% too high, partly because their relaxed cells are denser than the measured ones."}, "notes": ["The onsets rest on HSE06's gap, which is too narrow in such crystals, and leave out excitons, which lower a real edge and so take back much of that error, or reverse it. In our two tests, that gap lay 0.3 and 0.4 eV above the measured edge of absorption.", "The remaining notes are on the crystal's structure and ground state.", "In a crystal of molecules, the gap in r²SCAN+rVV10 was typically 35 to 45% narrower than by G₀W₀ in our tests."], "structure": {"cell": {"a": 14.4, "c": 10.779}, "sites": [["Ge", "3a", 0, 0, 0], ["Ge", "3a", 0, 0, 0.2257], ["Ge", "9b", 0.0607, 0.1761, 0.3145], ["C", "9b", 0.0223, 0.8811, 0.9441], ["C", "9b", 0.0302, 0.1635, 0.493], ["C", "9b", 0.0524, 0.7839, 0.2942], ["C", "9b", 0.0539, 0.8875, 0.8079], ["C", "9b", 0.0803, 0.4062, 0.9111], ["C", "9b", 0.1849, 0.7443, 0.6396], ["H", "9b", 0.0118, 0.2713, 0.1465], ["H", "9b", 0.005, 0.3606, 0.9617], ["H", "9b", 0.04, 0.1696, 0.7865], ["H", "9b", 0.0443, 0.7617, 0.1963], ["H", "9b", 0.0558, 0.1123, 0.5379], ["H", "9b", 0.0634, 0.819, 0.7832], ["H", "9b", 0.0734, 0.243, 0.535], ["H", "9b", 0.0886, 0.8882, 1.0014], ["H", "9b", 0.1041, 0.7583, 0.339], ["H", "9b", 0.1011, 0.6935, 1.0038], ["H", "9b", 0.1142, 0.1068, 0.7465], ["H", "9b", 0.1065, 0.733, 0.613], ["H", "9b", 0.1269, 0.3658, 0.9212], ["H", "9b", 0.1859, 0.0555, 0.5095], ["H", "9b", 0.1967, 0.7644, 0.7382], ["H", "9b", 0.1859, 0.4317, 0.5888]], "relaxed_in": "r²SCAN+rVV10", "starting_structure": "a measured one from the Crystallography Open Database"}, "values": {"refractive_index_at_long_wavelengths": 1.7, "electronic_permittivity": 2.88, "refractive_index_at_589_nm": 1.73, "birefringence_at_long_wavelengths": 0.001, "birefringence_at_589_nm": 0.0, "abbe_number": 34, "onset_of_direct_absorption_at_1_per_μm_eV": 5.73, "onset_above_band_gap_eV": 0.12, "onset_of_direct_absorption_at_10_per_μm_eV": 6.04, "direct_absorption_at_589_nm_per_μm": 0, "efficiency_of_an_ideal_solar_cell_0.5_μm_thick_by_direct_absorption_percent": 0.0}, "ground_state": {"method": "r²SCAN+rVV10", "program": "dft", "energy_above_hull_meV_per_atom": 69, "magnetic_order": "none"}, "notes_on_the_results": {"notes": ["Every transition is moved up by 0.77 eV, which makes the least direct gap 5.72 eV, as in HSE06. The band gap in HSE06 is 5.61 eV, and without phonons nothing is absorbed between the two.", "The transition across r²SCAN+rVV10's least direct gap, at Γ, is allowed: its Kane energy 2|p|²/m is 1.14 eV, as a mean over polarisations (1.7 across c and 0.00 along c). That is summed over the 2 transitions within about 0.03 eV of the lowest.", "Some polarisation reaches 1 per μm at 5.72 eV, and at 5.80 eV all of them do, a spread of 0.08 eV. By axis, it is first reached at 5.72 eV across c and 5.80 eV along c.", "Up to 13 eV, the mean ε₂, smoothed by 0.1 eV, has 5 peaks, of which the lowest in energy and the most prominent are 4.8 at 6.4 eV, 4.3 at 6.8 eV, 3.0 at 10.2 eV and 3.4 at 11.4 eV."]}, "run_times": {"this_property": ["HSE06 single point with band energies (71 atoms, 2×2×2 k-mesh, bands at 1 k-point): 20 s on 16 vCPUs (AMD EPYC).", "r²SCAN+rVV10 single point with independent-particle optics (71 atoms, 3×3×3 k-mesh, 258 bands, k·p interpolation between the k-points): 30 s on 16 vCPUs (AMD EPYC).", "r²SCAN+rVV10 single point with independent-particle optics (71 atoms, 3×3×3 k-mesh, 1 k-point for the optics, 112 empty bands): 25 s on 16 vCPUs (AMD EPYC).", "Together these used 20 vCPU-minutes."]}}